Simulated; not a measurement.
{"formula": "Bi12RuO20", "space_group": "I23", "property": "refractive index and optical absorption", "method": {"name": "r²SCAN with spin–orbit coupling, by independent particles, with the shift that would give HSE06's gap without the coupling, and without excitons, local fields or phonons", "program": "dft"}, "notes": ["Each transition is smeared by 0.1 eV, which limits how well an onset is placed.", "The onsets share the error of HSE06's gap. In our tests on 13 compounds of Ru, Rh or Os without moments, to which it gave under 2.3 eV, HSE06's gap was always wider than the measured one, by 0.35 eV on average.", "The remaining notes are on the crystal's structure and ground state.", "The gap in r²SCAN is typically 20 to 30% too narrow, by our tests.", "With spin–orbit coupling a gap in r²SCAN is usually too narrow, so it needn't be nearer the real one than the gap without."], "caution": "Some of these results are doubtful; see the notes after them.", "structure": {"cell": {"a": 10.234}, "sites": [["Bi", "24f", 0.0166, 0.176, 0.3199], ["Ru", "2a", 0, 0, 0], ["O", "8c", 0.192, 0.192, 0.192], ["O", "8c", 0.3938, 0.3938, 0.3938], ["O", "24f", 0.0117, 0.3663, 0.7458]], "relaxed_in": "r²SCAN", "starting_structure": "a calculated one from the Materials Project"}, "values": {"refractive_index_at_long_wavelengths": 2.49, "electronic_permittivity": 6.2, "refractive_index_at_589_nm": 2.78, "abbe_number": null, "onset_of_direct_absorption_at_1_per_μm_eV": 1.83, "onset_above_band_gap_eV": 0.01, "onset_of_direct_absorption_at_10_per_μm_eV": 2.05, "direct_absorption_at_589_nm_per_μm": 11, "efficiency_of_an_ideal_solar_cell_0.5_μm_thick_by_direct_absorption_percent": 25.8}, "ground_state": {"method": "r²SCAN", "program": "dft", "energy_above_hull_meV_per_atom": 41, "magnetic_order": "none"}, "notes_on_the_results": {"notes": ["The shift to HSE06's gap, of 0.94 eV, is probably set by d or f levels. It would then be false for the other transitions, and this spectrum far from the real one.", "Every transition is moved up by 0.94 eV, which without the coupling would make the least direct gap 2.08 eV, as in HSE06. The coupling narrows r²SCAN's least direct gap by 0.25 eV, to 0.88 eV, which the shift makes 1.83 eV. It narrows r²SCAN's band gap by 0.26 eV, and the same change turns the 2.08 eV in HSE06 into 1.82 eV.", "The absorption at 589 nm is rough: near that height above the edge, a sum on this k-mesh without the coupling is up to 30% off the converged absorption. The absorption that is given below without the coupling is the converged one.", "Up to 9 eV, the mean ε₂, smoothed, has peaks of 2.9 at 2.3 eV and 8.1 at 5.8 eV.", "Light of 589 nm lies above the direct gap, so the index there is the real part of a complex one, which we haven't tested and which can change fast with the wavelength. The index doesn't rise from 656 nm to 486, where it is 2.93 and 2.24, so it has no Abbe number.", "Sunlight (AM1.5G) offers 19.1 mA/cm² above the band gap of 1.82 eV, of which a film 500 nm thick on a mirror, with no reflection at its front, absorbs 18.4. With only the radiative loss of a perfect absorber with that gap, a film's efficiency would be 25.8%. That is as uncertain as the absorption near the edge.", "Without the coupling, by the same functional and shift, absorption would reach 1 per μm at 2.08 eV, which is at its band gap of 2.08 eV; at 589 nm the absorption would be 0.95 per μm and the index 2.78; a film's efficiency would be 20.3%.", "The shift exceeds the unshifted direct gap with the coupling, so the strength of the absorption near the edge is uncertain.", "The remaining notes are on the crystal's structure and ground state.", "One compound that might be among its lowest competing phases, Bi₁₅Ru₁₆O₅₅ (from the Materials Project, space group Cm, with 172 atoms in its primitive cell), went uncalculated, so the energy above the hull may be too low.", "The ground state's band edges weren't searched for again with spin–orbit coupling, so its gap with that may be too wide."], "on_the_method": {"known_error": "In our test on pyrite, in which so large a shift was set by d levels, this method put the edge of absorption over 1 eV too high."}}, "run_times": {"this_property": ["r²SCAN single point (33 atoms, 5×5×5 k-mesh): 32 s on 4 vCPUs (AMD EPYC 9R45).", "HSE06 single point with band energies (33 atoms, 3×3×3 k-mesh, bands at 5 k-points): 65 s on 16 vCPUs (AMD EPYC 9R05).", "r²SCAN+SOC single point with band energies (33 atoms, 3×3×3 k-mesh, with a search for the band edges over many further k-points): 47 s on 16 vCPUs (AMD EPYC).", "r²SCAN+SOC single point with independent-particle optics (33 atoms, 4×4×4 k-mesh, 12×12×12 k-mesh for the optics, 228 empty bands): 58 min on 32 vCPUs (AMD EPYC).", "r²SCAN single point with independent-particle optics (33 atoms, 4×4×4 k-mesh, 12×12×12 k-mesh for the optics, 114 empty bands): 6.6 min on 16 vCPUs (AMD EPYC).", "r²SCAN single point with independent-particle optics (33 atoms, 32 k-points, 114 empty bands): 13 min on 4 vCPUs (AMD EPYC).", "Together these used 34 vCPU-hours."]}}